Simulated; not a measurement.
{"formula": "MgPdRh2O6", "space_group": "Cmmm", "property": "phonon spectrum", "method": {"name": "harmonic phonons by finite displacements in r²SCAN", "program": "Our DFT code for the forces and phonopy 4.13 for the interpolation, with our own scripts for the force constants and sums", "known_error": "In our tests of r²SCAN, 11 of 136 crystals with a measured structure had an imaginary mode, and in 7 crystals whose lowest mode was at 20i to 73i cm⁻¹, VASP's lay within 9 cm⁻¹ of it."}, "notes": ["The force constants are from frozen waves at 9 distinct wavevectors, on a superlattice that is at least 12 Å across.", "The electrons are smeared by 0.15 eV, which weakens any anomaly that comes from the Fermi surface.", "The zone's boundary is listed only where a wave doubles the cell.", "The k-points can move a metal's low modes far: in our tests a denser mesh raised one by half in one metal, and made a large imaginary one real in another.", "The spectrum is that of this magnetic state, and weak moments that the real metal lacks could hide an instability.", "The dispersion's lines are in the reciprocal axes of the conventional cell, and run from Γ up to the wave that doubles the primitive cell. A point with * is interpolated, which is least sure for the lowest branches, and can make a real mode imaginary.", "A negative frequency is an imaginary one.", "Wavevectors q are in the reciprocal axes of the conventional cell. After ≡ comes the shortest equivalent one.", "The remaining notes are on the crystal's structure and ground state.", "Without a U, r²SCAN can turn an insulating oxide or halide with moments into a metal.", "r²SCAN can give a metal moments that are too large, or that the real one lacks, and can choose the wrong order."], "caution": "Some of these results are doubtful; see the notes after them.", "structure": {"cell": {"a": 7.107, "b": 9.916, "c": 3.11}, "sites": [["Mg", "2a", 0, 0, 0], ["Pd", "2b", 0.5, 0, 0], ["Rh", "4f", 0.25, 0.25, 0.5], ["O", "4j", 0, 0.1523, 0.5], ["O", "8p", 0.2018, 0.3683, 0]], "relaxed_in": "r²SCAN", "starting_structure": "a calculated one from the Open Quantum Materials Database"}, "values": {"has_imaginary_modes": true, "most_imaginary_frequency_cm-1": -228, "most_imaginary_at": "q = (1, 0, 1/2)", "highest_frequency_cm-1": 756, "optical_frequencies_at_gamma_cm-1": [-124, 93, 133, 134, 159, 161, 219, 219, 243, 243, 279, 290, 358, 367, 386, 445, 476, 477, 492, 539, 566, 602, 618, 711, 726, 739, 756], "frequencies_at_zone_boundary_cm-1": {"q = (1, 0, 1/2)": [-228, -123, 119, 151, 173, 185, 196, 211, 214, 239, 242, 314, 321, 324, 332, 349, 401, 413, 444, 477, 503, 530, 530, 571, 584, 589, 626, 654, 733, 754], "q = (0, 0, 1/2)": [-223, -142, 150, 157, 157, 160, 171, 213, 228, 231, 244, 275, 307, 336, 337, 351, 359, 396, 415, 464, 475, 495, 548, 573, 590, 599, 632, 662, 722, 745], "q = (1/2, 1/2, 1/2)": [-209, -99, -37, 137, 177, 182, 187, 220, 225, 228, 236, 290, 320, 335, 348, 362, 367, 406, 418, 446, 481, 531, 536, 569, 577, 604, 641, 645, 735, 745], "q = (1, 0, 0) ≡ (0, 1, 0)": [-123, -118, 53, 78, 114, 132, 143, 187, 187, 187, 220, 242, 255, 256, 324, 351, 351, 355, 390, 516, 517, 545, 545, 550, 550, 553, 698, 722, 743, 744], "q = (1/2, 1/2, 0)": [-104, -93, 72, 80, 98, 102, 136, 150, 160, 200, 217, 246, 265, 297, 311, 335, 338, 347, 403, 485, 502, 536, 549, 553, 574, 611, 711, 717, 744, 747]}, "dispersion_cm-1": {"(ζ, 0, 0)": {"ζ = 0": [-124, 0, 0, 0, 93, 133, 134, 159, 161, 219, 219, 243, 243, 279, 290, 358, 367, 386, 445, 476, 477, 492, 539, 566, 602, 619, 711, 726, 739, 756], "ζ = 1/2*": [-113, -97, 57, 71, 105, 112, 151, 152, 152, 205, 220, 240, 287, 290, 308, 319, 337, 356, 403, 493, 502, 508, 551, 575, 585, 595, 704, 725, 741, 749], "ζ = 1": [-123, -118, 53, 78, 114, 132, 143, 187, 187, 187, 220, 242, 255, 256, 324, 351, 351, 355, 390, 516, 517, 545, 545, 550, 550, 553, 698, 722, 743, 744]}, "(0, ζ, 0)": {"ζ = 0": [-124, 0, 0, 0, 93, 133, 134, 159, 161, 219, 219, 243, 243, 279, 290, 358, 367, 386, 445, 476, 477, 492, 539, 566, 602, 619, 711, 726, 739, 756], "ζ = 1/2*": [-122, -86, 32, 84, 110, 124, 147, 158, 188, 196, 207, 224, 251, 283, 303, 358, 361, 370, 412, 490, 503, 507, 541, 560, 583, 596, 711, 717, 742, 750], "ζ = 1": [-123, -118, 53, 78, 114, 132, 143, 187, 187, 187, 220, 242, 255, 256, 324, 351, 351, 355, 390, 516, 517, 545, 545, 550, 550, 553, 698, 722, 743, 744]}, "(0, 0, ζ)": {"ζ = 0": [-124, 0, 0, 0, 93, 133, 134, 159, 161, 219, 219, 243, 243, 279, 290, 358, 367, 386, 445, 476, 477, 492, 539, 566, 602, 619, 711, 726, 739, 756], "ζ = 1/4": [-202, -58, 83, 101, 101, 138, 167, 187, 212, 221, 252, 270, 274, 299, 301, 319, 329, 394, 410, 462, 506, 518, 545, 567, 603, 618, 676, 703, 716, 742], "ζ = 5/12*": [-224, -138, 138, 142, 154, 154, 172, 213, 218, 235, 256, 284, 296, 321, 337, 340, 355, 398, 413, 460, 482, 500, 549, 573, 597, 600, 638, 667, 721, 745], "ζ = 1/2": [-223, -142, 150, 157, 157, 160, 171, 213, 228, 231, 244, 275, 307, 336, 337, 351, 359, 396, 415, 464, 475, 495, 548, 573, 590, 599, 632, 662, 722, 745]}}, "density_of_states": {"bin_width_cm-1": 40, "percent_of_modes": [0, 2, 4, 7, 7, 9, 6, 7, 7, 5, 2, 2, 6, 6, 7, 3, 3, 3, 7], "percent_imaginary": 6.6}, "mean_frequency_cm-1": null, "zero_point_energy_meV_per_atom": null, "vibrational_entropy_J_per_K_mol_atoms": null, "isochoric_heat_capacity_J_per_K_mol_atoms": null}, "ground_state": {"method": "r²SCAN", "program": "our DFT code", "energy_above_hull_meV_per_atom": 60, "magnetic_order": "ferromagnetic"}, "notes_on_the_results": {"notes": ["The imaginary modes weren't calculated again with more k-points, although too few can make one where the bands are steep.", "There are imaginary modes at 9 of the 9 wavevectors that were calculated. The lowest calculated mode is 228i cm⁻¹ at q = (1, 0, 1/2). It has 100% of its kinetic energy on O. O moves furthest. So in r²SCAN the crystal would distort at 0 K, but that functional can invent such a mode in a magnetic metal. In our test it gave a stable ferromagnet (hcp Co) a mode of about 250i cm⁻¹ in two codes, where PBEsol has a real one at 266 cm⁻¹.", "The sums over the modes don't count as values, since they need every mode to be real. With every imaginary mode, which is 6.6% of all, taken as a real one of the same size, the sums over the zone give a mean frequency of 369 cm⁻¹, a zero-point energy of 68.6 meV per atom, and at 298 K an entropy of 18.7 and a heat capacity of 18.8 J/(K·mol of atoms).", "It's calculated as a metal, without LO–TO splitting, so if the real crystal has a gap, the top of each band of modes may be too low.", "The forces are those of its calculated ferromagnetic order at 0 K.", "The remaining notes are on the crystal's structure and ground state.", "The ground state leaves out spin–orbit coupling, which is strong on Rh, and can change or remove the moments, and with them the order and any gap."]}, "run_times": {"this_property": ["Our DFT code, r²SCAN single point, 67 runs (spin-polarised): from 27 s (10 atoms, 576 k-points) to 6.2 min (40 atoms, 144 k-points) on 16 vCPUs, summing to 2.2 h.", "phonopy, phonon spectrum and thermal properties from given force constants (10 atoms): 3 s on 4 vCPUs (AMD EPYC).", "phonopy, phonon density of states from given force constants (10 atoms): 3 s on 4 vCPUs (AMD EPYC).", "phonopy, phonon dispersion from given force constants (10 atoms): 2 s on 4 vCPUs (AMD EPYC).", "Together these used 35 vCPU-hours."]}}